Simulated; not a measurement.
{"title": "A matched pair for the selective deposition of Mo: MoCl₅, with SiMe₃(NMe₂) as the inhibitor, on Mo(110) and on bare Al₂O₃", "precursor": "MoCl₅ [molybdenum pentachloride]", "inhibitor": "SiMe₃(NMe₂) [(dimethylamino)trimethylsilane]", "co-reactant": "H₂ [hydrogen]", "series": ["Selective deposition: MoCl₅ [molybdenum pentachloride], after SiMe₃(NMe₂) [(dimethylamino)trimethylsilane], on two surfaces. The first is bare Mo(110), and the second is each member in turn"], "method": "Plane-wave PAW DFT, on periodic slabs. Learned potentials quenched any glass and proposed the poses and paths, and r²SCAN+rVV10 refined the lowest, so it gives the structures, bond lengths and charges. The other functionals' energies are single points on those structures, with hybrids only where the slab has a gap. A lower pose or path may exist, and only a few sorts of first reaction were searched. On a layer those were up to three sorts at what is left of the surface, and one attack on the inhibitor.", "known_errors": "Such calculations failed our test of whether they predict a measured selectivity. A kinetic rule, which we fixed beforehand, turned their energies into a call of growth on one surface, on the other, or with no selectivity. It was right for 22 of 50 published cases (44%), where always saying “no selectivity” is right for 25. Of the 25 selective cases it got 6 and had 3 backwards, and it called 9 of the other 25 selective. Where all the functionals agreed it was right for 19 of 38. On 24 further cases it got 11, as does that same guess. This tests the slabs, the energies and that rule together, and says nothing of any one energy's accuracy. The simpler comparisons of rates that are given here weren't tested themselves, and neither they nor the methods' agreement should be read as a forecast of whether or where a film grows. Each surface is one small, ideal patch, which is taken to stay as it is. A rate is that of the most reactive site that was found, however scarce, so a face with few such sites can seem as reactive as one with many. Steps, grain boundaries, dirt, later reactions, the precursor's decomposition in the gas and the growth of nuclei are left out, so a ratio of first steps' rates isn't a film's selectivity. This method's transition states missed our check against measurements: r²SCAN+rVV10 put 18 of 19, mostly of small molecules on silicon and metals, lower against the gas than experiments do, and was off by 0.38 eV on average (76% of their mean size, or 3.7 decades in a rate at 250 °C), and rev-vdW-DF2 by 0.30 eV (59%). A second check judged r²SCAN+rVV10's mean errors by pass marks that we fixed beforehand. Its measurements are mostly of small molecules, and its desorptions mostly of weakly bound ones, near 200 K. The 55 free-energy barriers to desorption from metals were 22% off, mostly too high, which passes, but is no better than guessing one value for all (rev-vdW-DF2 was 30% off, mostly too low, and misses). Without Au and Ag r²SCAN+rVV10's error is 32%, which would miss. The 31 on bare oxides and graphite were 18% off, which passes (rev-vdW-DF2 was 29% off, and misses). The 20 prefactors of desorption were 1.5 decades off, mostly too high, which only just passes, but is no better than guessing one value for all. The 16 free-energy barriers to a first reaction on metals were 26% off, mostly too low, which misses (rev-vdW-DF2 was 26% off, mostly too low, and misses). The 14 free-energy barriers to a layer's decomposition on metals were 51% off, mostly too high, which misses, and is no better than guessing one value for all (rev-vdW-DF2 was 50% off, and misses). The worst was four times too high, in a perfect layer that left its fragments no free site, and 3 more layers gave no value. The 10 chances that a precursor reacts at a collision were 4.2 decades off, too high in 8, which misses, and is no better than guessing one value for all (rev-vdW-DF2 was 4.0 decades off, too high in 8, and misses). About half of those references are our estimates from the dose that saturates a face, whereas the calculation is for its best site. The 12 chances that H₂ or CH₄ reacts at a collision with a metal were 1.6 decades off, too high in 12, which passes (rev-vdW-DF2 was 1.0 decades off, too high in 10, and passes). The 43 full layers' densities were 27% off, which misses. On metals the outcome was right for 42 of 43 molecules that react on heating, and 18 of 27 that leave whole, which misses. Another 5 of its slowest cases hadn't ended. No rate was checked for a precursor of Mo, Ru or Hf, on a native oxide, or for any precursor on a layer. ", "definitions": "Energies are electronic ones, in eV, with no zero-point term. A binding energy, a top and a reaction energy count from the surface and the molecule apart, and are negative where they lie lower. A reaction's top is its highest saddle, or what stands in for one, and its products may lie higher still. Its barrier is that top above the whole molecule's bound state, as it's given. No barrier was searched between that state and the gas or a path's start, so the desorption barrier is taken as the binding's size. A reaction's values are those of the site where its path was followed, and its product may lie lower at another. A table of the fastest reaction's rates takes each method's own fastest at each temperature. But on a layer each reaction's way in from the gas was followed too, and gives the top where it's the harder step. A layer's loss counts from the intact layer, with any co-reactant apart. It's that of one of the better-held molecules, so a weaker one may go sooner, and the last ones later. A method that has no value for it is given r²SCAN+rVV10's in the fates. Those and the uptakes are a freshly dosed layer's, before any co-reactant. A star marks what is bound to the surface, and ·H a molecule or ligand that has taken up a hydrogen.", "rates": {"about": "Rates are by transition-state theory, from each named method's energies on r²SCAN+rVV10's structures, with a value for each temperature. The spread is the range of the methods' logarithms. rev-vdW-DF2 and optB88-vdW are close kin, so their agreement shows little. Gases are ideal, with their translation, rigid rotation, symmetry number and spin. Calculated vibrations are r²SCAN+rVV10's harmonic ones, of the whole molecule and of the surface's light atoms that it engages. A small imaginary one counts as real, and any under 50 cm⁻¹ is raised to that. Vibrations from the clean face are r²SCAN+rVV10's harmonic ones for the same sort of state without the inhibitor, so they leave out any entropy that crowding takes. Estimated vibrations come from a rule of ours, which turns a gas's rigid motions into soft vibrations and is fitted to calculated ones, so their prefactors are only typical ones. On 919 calculated states, most of them outside that fit, it misses the free energy's thermal part by 12% on average (about 13-fold in a rate at 280 °C), and by far more with bulky ligands, so it's shifted to match a like calculated state where there is one. Every site is taken to cover 0.2 nm², to match the calculated one, to ignore its neighbours and to trap each molecule that strikes it while it's empty. Desorption follows from that by detailed balance. “At once” marks a constant over kT/h, about 10¹³ s⁻¹, where this theory fails and no spread is given. A reaction's rate is how fast an unreacted site is converted for good, if that were its only reaction. A product can fall back until its by-product leaves, or until a further step uses it up, which is assumed to take a second. Only the time that a site spends unreacted is counted, so a rate can exceed that step's. A reaction with no barrier, whose product lies below the bound molecule, is taken straight from the gas, with no wait as that molecule, so its rate is an upper limit. A layer's group that leaves as a molecule counts as lost only once it's in the gas. An H atom that splits off an arriving molecule on a metal is assumed not to return. The rate includes the wait for a molecule, so it can't exceed the collisions, and methods that all reach that limit may still differ on the barrier. Tunnelling, other conformers and a weakly bound molecule's free gliding are left out, so the spread isn't the whole error. These are single steps on an ideal face, and not rates of growth.", "celsius": [250, 400, 550], "pressures_Pa": {"precursor": 10, "inhibitor": 100, "co-reactant": 100}}, "surfaces": {"Mo(110)": {"is": "bare Mo(110)", "work_function_eV": {"r²SCAN+rVV10": 4.74}}, "bare Al₂O₃": {"is": "bare amorphous Al₂O₃", "note": "This is one patch of 1.1 nm² of one glass, whose sites differ from each other and from other patches'.", "slab's_band_edges_from_the_vacuum_eV": {"r²SCAN+rVV10": {"highest_filled": -7.2, "lowest_empty": -2.87}, "HSE06-D3(BJ)": {"highest_filled": -8.03, "lowest_empty": -2.64}}}}, "precursor_on_the_clean_surfaces": {"Mo(110)": {"cell": "1.12 nm², 64 atoms before the gas, 3×3 k-points and 510 eV", "doubts": ["Some of these results are doubtful; see the notes after them."], "whole_molecule": {"held_by": "4 bonds between its Mo and the face's Mo and 8 bonds between its Cl and the face's Mo", "shortest_distances_Å": {"its Mo to the face's Mo": 2.58, "its Cl to the face's Mo": 2.41}, "its_most_stretched_bond": "Mo–Cl, by 16%", "bader_charge_of_the_bound_molecule_e": -1.8, "binding_energy_eV": {"r²SCAN+rVV10": -6.78, "rev-vdW-DF2": -6.31, "optB88-vdW": -6.23, "spread": "0.55 eV (8%)"}, "vibrations": "calculated", "desorption": {"log10_prefactor_per_second_at_400_C": 17.4, "log10_rate_constant_per_second": {"r²SCAN+rVV10": [-46.6, -32.3, -23.3], "rev-vdW-DF2": [-42.0, -28.8, -20.4], "optB88-vdW": [-41.3, -28.2, -19.9], "spread": [5.3, 4.1, 3.4]}}}, "fastest_reaction_by_r²SCAN+rVV10_at_400_C": {"equation": "MoCl₅ → MoCl₄* + Cl*", "doubts": ["Some of these results are doubtful; see the notes after them."], "sort": "scission of its Mo–Cl bond", "bader_charge_of_the_gas's_atoms_at_its_end_e": -2.19, "reaction_energy_eV": {"r²SCAN+rVV10": -7.56, "rev-vdW-DF2": -6.98, "optB88-vdW": -6.85, "spread": "0.71 eV (9%)"}, "vibrations": "calculated", "notes_on_the_results": {"doubts": ["No barrier was found on the path to its product, so its rate is an upper limit."]}}, "notes_on_the_results": {"doubts": ["The search for poses also met a reacted state (MoCl₅ → MoCl₃* + Cl* + Cl*) at about -7.7 eV in r²SCAN+rVV10, below the bound molecule and every product on the surface that is given. No path to it is given, so the molecule may be held more firmly than these values and rates suggest."]}}, "bare Al₂O₃": {"cell": "1.11 nm², 99 atoms before the gas, 1×1 k-points and 540 eV", "doubts": ["Some of these results are doubtful; see the notes after them."], "whole_molecule": {"held_by": "1 bond between its Mo and the face's O and 2 bonds between its Cl and the face's Al", "shortest_distances_Å": {"its Mo to the face's O": 1.9, "its Cl to the face's Al": 2.19}, "its_most_stretched_bond": "Mo–Cl, by 23%", "bader_charge_of_the_bound_molecule_e": -0.39, "binding_energy_eV": {"r²SCAN+rVV10": -2.86, "rev-vdW-DF2": -2.51, "optB88-vdW": -2.72, "HSE06-D3(BJ)": -3.01, "spread": "0.50 eV (17%)"}, "vibrations": "calculated", "desorption": {"log10_prefactor_per_second_at_400_C": 17.7, "log10_rate_constant_per_second": {"r²SCAN+rVV10": [-8.4, -2.6, 1.1], "rev-vdW-DF2": [-5.1, 0.0, 3.2], "optB88-vdW": [-7.1, -1.5, 1.9], "HSE06-D3(BJ)": [-9.9, -3.7, 0.2], "spread": [4.8, 3.7, 3.0]}}}, "fastest_reaction_by_r²SCAN+rVV10_at_400_C": {"equation": "MoCl₅ → MoCl₄* + Cl*", "doubts": ["Some of these results are doubtful; see the notes after them."], "sort": "scission of its Mo–Cl bond", "bader_charge_of_the_gas's_atoms_at_its_end_e": -0.53, "reaction_energy_eV": {"r²SCAN+rVV10": -3.22, "rev-vdW-DF2": -2.9, "optB88-vdW": -3.08, "HSE06-D3(BJ)": -3.33, "spread": "0.43 eV (13%)"}, "vibrations": "calculated", "notes_on_the_results": {"doubts": ["No barrier was found on the path to its product, so its rate is an upper limit."]}}, "notes_on_the_results": {"doubts": ["The bound molecule has a bond far longer than in the gas (Mo–Cl, by 23%), so it's only loosely called whole."]}}}, "inhibitor_on_the_clean_surfaces": {"Mo(110)": {"cell": "1.12 nm², 64 atoms before the gas, 3×3 k-points and 510 eV", "whole_molecule": {"held_by": "1 bond between its N and the face's Mo", "shortest_distances_Å": {"its N to the face's Mo": 2.45}, "its_most_stretched_bond": "Si–N, by 5%", "bader_charge_of_the_bound_molecule_e": -0.12, "binding_energy_eV": {"r²SCAN+rVV10": -1.33, "rev-vdW-DF2": -1.1, "optB88-vdW": -1.15, "spread": "0.23 eV (17%)"}, "vibrations": "calculated", "desorption": {"log10_prefactor_per_second_at_400_C": 18.3, "log10_rate_constant_per_second": {"r²SCAN+rVV10": [6.1, 8.9, 10.6], "rev-vdW-DF2": [8.4, 10.6, 12.0], "optB88-vdW": [7.9, 10.3, 11.7], "spread": [2.3, 1.7, 1.4]}}}, "fastest_reaction_by_r²SCAN+rVV10_at_400_C": {"equation": "SiMe₃(NMe₂) → C₅H₁₄NSi* + H*, by C–H scission", "doubts": ["Some of these results are doubtful; see the notes after them."], "sort": "scission of one of its C–H bonds", "lengths_at_its_top_Å": {"C–H, parting": 1.43}, "bader_charge_of_the_gas's_atoms_at_its_end_e": -1.11, "reaction_energy_eV": {"r²SCAN+rVV10": -2.35, "rev-vdW-DF2": -2.03, "optB88-vdW": -1.97, "spread": "0.38 eV (16%)"}, "vibrations": "calculated", "log10_prefactor_per_second_at_400_C": 12.0, "notes_on_the_results": {"doubts": ["By r²SCAN+rVV10 at 400 °C its H could return within a second, so its rate holds only if that H is carried off.", "Its reaction energy is that of a lower form of the product, to which no way was calculated."]}}, "other_reactions": [{"equation": "SiMe₃(NMe₂) → SiC₄H₁₂N* + CH₃*", "doubts": ["Some of these results are doubtful; see the notes after them."], "r²SCAN+rVV10": {"reaction_energy_eV": -2.36}, "notes_on_the_results": {"doubts": ["At 400 °C its product mostly falls back.", "Its reaction energy is that of a lower form of the product, to which no way was calculated."]}}, {"equation": "SiMe₃(NMe₂) → SiMe₃* + NMe₂*", "doubts": ["Some of these results are doubtful; see the notes after them."], "r²SCAN+rVV10": {"reaction_energy_eV": -2.42}, "notes_on_the_results": {"doubts": ["No path was found.", "On its path the molecule comes near its periodic image, so the values include that contact."]}}]}, "bare Al₂O₃": {"cell": "1.11 nm², 99 atoms before the gas, 1×1 k-points and 540 eV", "whole_molecule": {"held_by": "1 bond between its N and the face's Al", "shortest_distances_Å": {"its N to the face's Al": 2.01}, "its_most_stretched_bond": "Si–N, by 6%", "bader_charge_of_the_bound_molecule_e": 0.01, "binding_energy_eV": {"r²SCAN+rVV10": -1.95, "rev-vdW-DF2": -1.76, "optB88-vdW": -1.96, "HSE06-D3(BJ)": -1.98, "ωB97M-V": -1.99, "spread": "0.23 eV (12%)"}, "vibrations": "calculated", "desorption": {"log10_prefactor_per_second_at_400_C": 18.9, "log10_rate_constant_per_second": {"r²SCAN+rVV10": [1.8, 5.6, 8.0], "rev-vdW-DF2": [3.5, 7.0, 9.1], "optB88-vdW": [1.6, 5.5, 7.9], "HSE06-D3(BJ)": [1.4, 5.4, 7.8], "ωB97M-V": [1.4, 5.3, 7.8], "spread": [2.1, 1.7, 1.3]}}}, "fastest_reaction_by_r²SCAN+rVV10_at_400_C": {"equation": "SiMe₃(NMe₂) → SiC₄H₁₂N* + CH₃*", "doubts": ["Some of these results are doubtful; see the notes after them."], "sort": "a reaction in which its Si–C bond parts", "lengths_at_its_top_Å": {"Si–C, parting": 1.98, "Si–O, forming": 1.93}, "bader_charge_of_the_gas's_atoms_at_its_end_e": 0.07, "reaction_energy_eV": {"r²SCAN+rVV10": -2.55, "rev-vdW-DF2": -2.3, "optB88-vdW": -2.54, "HSE06-D3(BJ)": -2.64, "ωB97M-V": -2.65, "spread": "0.35 eV (14%)"}, "vibrations": "calculated", "log10_prefactor_per_second_at_400_C": 11.7, "notes_on_the_results": {"doubts": ["By r²SCAN+rVV10 at 400 °C its product mostly falls back, so its rate rests on the assumed further step, and would be higher if that is quicker."]}}, "other_reactions": [{"equation": "SiMe₃(NMe₂) → SiMe₃* + NMe₂*", "r²SCAN+rVV10": {"reaction_energy_eV": -2.17}, "notes_on_the_results": {"doubts": ["At 400 °C its product mostly falls back."]}}]}}, "inhibitor_layers": {"Mo(110)": {"form": "a layer of SiC₅H₁₄N from SiMe₃(NMe₂), held by C–Mo and N–Mo bonds (SiMe₃(NMe₂) → SiC₅H₁₄N* + ½ H₂)", "molecules_in_the_cell": 3, "molecules_per_nm2": 2.0, "height_Å": 5.5, "bonds_to_the_face": {"C–Mo": {"for_each_molecule": 2.3, "mean_Å": 2.36}, "N–Mo": {"for_each_molecule": 1.0, "mean_Å": 2.44}}, "share_of_the_face_hidden_from_above": 0.82, "widest_opening_from_above_Å": 1.9, "widest_opening_with_one_missing_Å": 7.2, "energy_of_adding_the_first_eV": {"r²SCAN+rVV10": -1.64, "rev-vdW-DF2": -1.46, "optB88-vdW": -1.42, "spread": "0.22 eV (13%)"}, "loss_by_heat": {"equation": "C₅H₁₄NSi* → CH₂* + C₄H₁₂NSi*", "doubts": ["Only the scission of one of each molecule's Si–C bonds was searched. Its other bonds may part far sooner.", "Some of these results are doubtful; see the notes after them."], "reaction_energy_eV": {"r²SCAN+rVV10": -0.34, "rev-vdW-DF2": -0.27, "optB88-vdW": -0.13, "spread": "0.21 eV (62%)"}, "vibrations": "calculated and estimated", "log10_rate_of_crossing_its_top_per_molecule_per_second": {"r²SCAN+rVV10": [10.1, 10.6, 11.0], "rev-vdW-DF2": [10.3, 10.8, 11.1], "optB88-vdW": [9.4, 10.1, 10.5], "spread": [0.9, 0.7, 0.6]}, "notes_on_the_results": {"doubts": ["By r²SCAN+rVV10 at 400 °C its product mostly falls back, so its rate of crossing is an upper limit on its decomposing by this path.", "In C₅H₁₄NSi* → CH₂* + C₄H₁₂NSi* nothing was followed to the gas. Its products lie where the path ended, which may be far above their lowest places. So the molecule may decompose nearly as fast as it crosses that top."]}}, "loss_by_H₂": {"equation": "C₅H₁₄NSi* + H₂ → SiMe₃(NMe₂) + H*", "doubts": ["Some of these results are doubtful; see the notes after them."], "reaction_energy_with_the_by_product_in_the_gas_eV": {"r²SCAN+rVV10": 0.46, "rev-vdW-DF2": 0.46, "optB88-vdW": 0.58, "spread": "0.12 eV (26%)"}, "vibrations": "calculated", "notes_on_the_results": {"doubts": ["Its path passes through a minimum at -1.47 eV in r²SCAN+rVV10, and its rate includes the wait there, with another state's vibrations standing in for that minimum's.", "This is of H₂'s binding. The bound molecule has a bond far longer than in the gas (H–H, by 25%), so it's only loosely called whole.", "The layer is crowded, in that its weakest molecule gains 0.4 eV less than a lone one in r²SCAN+rVV10. Any one molecule's loss can relieve that, so a fast loss may only thin the layer."]}}}, "bare Al₂O₃": {"form": "a layer of SiC₄H₁₂N and CH₃ from SiMe₃(NMe₂), held by Si–O and N–Al bonds (SiMe₃(NMe₂) → SiC₄H₁₂N* + CH₃*)", "doubts": ["Some of these results are doubtful; see the notes after them."], "molecules_in_the_cell": 1, "molecules_per_nm2": 0.9, "height_Å": 4.0, "bonds_to_the_face_of_its_largest_fragment": {"Si–O": {"for_each_molecule": 1.0, "mean_Å": 1.66}, "Si–Al": {"for_each_molecule": 1.0, "mean_Å": 2.61}, "N–Al": {"for_each_molecule": 1.0, "mean_Å": 2.02}}, "share_of_the_face_hidden_from_above": 0.5, "widest_opening_from_above_Å": 5.5, "energy_of_adding_the_first_eV": {"r²SCAN+rVV10": -2.62, "rev-vdW-DF2": -2.39, "optB88-vdW": -2.61, "HSE06-D3(BJ)": -2.73, "ωB97M-V": -2.67, "spread": "0.34 eV (13%)"}, "notes_on_the_results": {"doubts": ["The layer that we call full hides 50% of the face, not counting the face's own groups, and has an opening 5.5 Å wide. One more molecule can be added, and only our criterion on its energy stops the layer there."]}}}, "precursor_on_a_full_layer": {"bare Al₂O₃": {"note": "These take the layer as given, though r²SCAN+rVV10 doesn't show it to stay at 400 or 550 °C.", "cell": "1.11 nm², with 121 atoms in the slab and its layer, 1×1 k-points and a cutoff of 540 eV", "doubts": ["Some of these results are doubtful; see the notes after them."], "whole_molecule": {"held_by": "bonding of its Mo to the face's O", "shortest_distances_Å": {"its Mo to the face's O": 2.16}, "height_of_its_Mo_above_the_undisturbed_layer's_highest_heavy_atom_Å": -1.2, "bader_charge_of_the_bound_molecule_e": -0.24, "binding_energy_eV": {"r²SCAN+rVV10": -1.39, "rev-vdW-DF2": -1.28, "optB88-vdW": -1.61, "HSE06-D3(BJ)": -1.64, "spread": "0.36 eV (26%)"}, "vibrations": "estimated", "desorption": {"log10_prefactor_per_second_at_400_C": 18.0, "log10_rate_constant_per_second": {"r²SCAN+rVV10": [5.9, 8.6, 10.3], "rev-vdW-DF2": [6.9, 9.4, 10.9], "optB88-vdW": [3.7, 6.9, 8.9], "HSE06-D3(BJ)": [3.4, 6.7, 8.7], "spread": [3.5, 2.7, 2.2]}}}, "fastest_reaction_by_r²SCAN+rVV10_at_400_C": {"equation": "MoCl₅ → MoCl₄* + Cl*", "doubts": ["Some of these results are doubtful; see the notes after them."], "sort": "scission of its Mo–Cl bond", "lengths_at_its_top_Å": {"Mo–Cl, parting": 2.31, "Mo–O, forming": 2.84, "Cl–Al, forming": 3.55}, "vibrations": "from the clean face and estimated", "log10_prefactor_per_second_at_400_C": 13.8, "notes_on_the_results": {"doubts": ["By r²SCAN+rVV10 at 400 °C its product mostly falls back, so its rate rests on the assumed further step, and would be higher if that is quicker.", "Its saddle is so flat that the precursor's and the reacting atoms' vibrations show no unstable mode, so it may be only a shoulder.", "Other bonds changed too, or an inhibitor was pushed up, and the energies include that."]}}, "notes_on_the_results": {"doubts": ["Other bonds changed too, or an inhibitor was pushed up, and the energies include that.", "D3's coefficients for Mo switch near these structures, by a step of about 0.11 eV for each such atom, so HSE06-D3(BJ)'s values are less sure."]}}}, "precursor_on_a_layer_with_one_molecule_missing": {"Mo(110)": {"note": "These take the layer as given, though r²SCAN+rVV10 doesn't show it to stay at 250 or 400 or 550 °C.", "cell": "1.54 nm², with 130 atoms in the slab and its layer, 2×2 k-points and a cutoff of 510 eV", "not_searched": ["No further reaction was searched, since in the learned potential the precursor reacts freely with the face itself."], "whole_molecule": {"held_by": "bonding of its Mo to the face's Mo and bonding of its Cl to the face's Mo", "shortest_distances_Å": {"its Cl to the face's Mo": 2.45, "its Mo to the face's Mo": 2.63}, "height_of_its_Mo_above_the_undisturbed_layer's_highest_heavy_atom_Å": -2.5, "bader_charge_of_the_bound_molecule_e": -1.97, "binding_energy_eV": {"r²SCAN+rVV10": -7.35, "rev-vdW-DF2": -6.75, "optB88-vdW": -6.74, "spread": "0.61 eV (8%)"}, "vibrations": "estimated", "desorption": {"log10_prefactor_per_second_at_400_C": 18.1, "log10_rate_constant_per_second": {"r²SCAN+rVV10": [-51.4, -35.9, -26.1], "rev-vdW-DF2": [-45.7, -31.4, -22.4], "optB88-vdW": [-45.6, -31.4, -22.4], "spread": [5.8, 4.5, 3.7]}}}, "fastest_reaction_by_r²SCAN+rVV10_at_400_C": {"equation": "MoCl₅ → MoCl₄* + Cl*", "doubts": ["Some of these results are doubtful; see the notes after them."], "sort": "scission of its Mo–Cl bond", "reaction_energy_eV": {"r²SCAN+rVV10": -7.4, "rev-vdW-DF2": -6.86, "optB88-vdW": -6.82, "spread": "0.58 eV (8%)"}, "vibrations": "from the clean face and estimated", "notes_on_the_results": {"doubts": ["No barrier was found on the path to its product, so its rate is an upper limit.", "That nothing hinders its way from the gas is the learned potential's finding alone."]}}, "other_reactions": [{"equation": "MoCl₅ → its products* (Mo–Cl parted)", "doubts": ["Some of these results are doubtful; see the notes after them."], "r²SCAN+rVV10": {"reaction_energy_eV": -7.59}, "notes_on_the_results": {"doubts": ["No barrier was found.", "That nothing hinders its way from the gas is the learned potential's finding alone."]}}]}, "bare Al₂O₃": "The cell holds one molecule, so this is the clean surface."}, "comparison": {"about": "These are calculated steps on ideal slabs, and no forecast of whether or where a film grows, even where the methods agree. A rule that we built on such steps called 22 of 50 published cases of selective deposition rightly (44%), where always saying “no selectivity” gets 25. What follows comes from the same states as the rates above. The precursor's uptake is how often an empty site gains it for at least a second. Where the bound molecule stays that long, every collision is assumed to count, less any that a calculated saddle before that state turns back. Otherwise it's the collisions times the chance of its likeliest reaction that leaves its central atom there. It has a range where a product can fall back or carry that atom off, or where the whole molecule, if it ignored its neighbours, would fill most sites but leaves within a second, as the further step that uses that state up takes a second or no time. Where r²SCAN+rVV10 has a by-product leave within that second, its calculated exit is the further step, and gives no range. By our own criterion the inhibitor stays where a lone molecule takes the layer's form within 100 s at 100 Pa, and then can't return to the gas within a second. A form that loses an H to a metal, or an acidic one to a bare metallic nitride's N or a metal's adsorbed O (whose hop to the metal is assumed), stays instead unless it's over 0.2 eV uphill in free energy, with that H adsorbed or gone as H₂ at 0.1 Pa, and always where we lack the H's energy. The layer is then taken to be complete, unless heat removes one of its molecules, or takes one over the top of a scission on a metal (other than a β hydrogen's), within a second, which may only thin it, and the precursor then has no rate. Nor has it where a form that wouldn't last crosses such a top, or loses one of two fragments other than H, sooner than it returns to the gas. Otherwise, where no form stays the surface is taken to be clean, though a few molecules may still break there, and where only another form does, whose layer wasn't calculated, the precursor has no rate. A layer is full by our own cut-off on what a further molecule gains, and a missing molecule's site is as it was before the inhibitor came. Further bonds, cross-links and reactions of a molecule's leftover ligands are left out, and only a few sorts of loss were searched. A form that has given off a by-product is assumed not to return, though on a hydroxylated oxide it might, by taking a neighbouring OH's proton.", "the_inhibitor's_fate": {"Mo(110)": {"note": "These leave out a possible way of decomposing, which wasn't searched.", "r²SCAN+rVV10": ["thins or decomposes", "thins or decomposes", "thins or decomposes"], "rev-vdW-DF2": ["thins or decomposes", "thins or decomposes", "thins or decomposes"], "optB88-vdW": ["thins or decomposes", "thins or decomposes", "thins or decomposes"]}, "bare Al₂O₃": {"note": "These leave out its decomposition, which has no calculated rate.", "r²SCAN+rVV10": ["stays", "doesn't stay", "doesn't stay"], "rev-vdW-DF2": ["stays", "doesn't stay", "doesn't stay"], "optB88-vdW": ["stays", "doesn't stay", "doesn't stay"], "HSE06-D3(BJ)": ["stays", "has no known fate (its layer's energies and a lone molecule's disagree)", "doesn't stay"], "ωB97M-V": ["stays", "doesn't stay", "doesn't stay"]}}, "log10_of_the_precursor's_uptake_on_Mo(110)_over_that_on_bare Al₂O₃": {"without the inhibitor": {"r²SCAN+rVV10": [0.0, 0.0, 0.0], "rev-vdW-DF2": [0.0, 0.0, "0.0 to 1.1"], "optB88-vdW": [0.0, 0.0, 0.3], "spread": [0.0, 0.0, 1.1]}}, "at_400_C": {"without the inhibitor": "By r²SCAN+rVV10, on Mo(110) the precursor binds by 6.8 eV and stays, and is assumed to be taken up at every collision, which is an upper limit, as any barrier on its way in is left out. On bare Al₂O₃ the precursor binds by 2.9 eV and stays, and is assumed to be taken up at every collision, which is an upper limit, as any barrier on its way in is left out. On bare Al₂O₃ its bound state already has a bond far longer than in the gas, and so is partly reacted. Its calculated uptake is within tenfold on the two by all 3 methods. It's over 1 s⁻¹ on both by all 3 methods."}}, "run_times": {"about": "Measured hours of all the calculations that this pair draws on, most of which other records share. A card is a GPU.", "programs": ["dft", "dft", "PET-MAD-S 1.6.0", "simple-dftd3 1.7"], "r²SCAN+rVV10": {"core_hours": 1500.15}, "rev-vdW-DF2": {"core_hours": 124.33}, "optB88-vdW": {"core_hours": 109.1}, "HSE06-D3(BJ)": {"core_hours": 29.73, "card_hours": 0.01}, "ωB97M-V": {"core_hours": 38.49, "card_hours": 0.02}, "searches, and other runs": {"core_hours": 406.74, "card_hours": 0.17}}}